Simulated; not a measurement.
{"formula": "Cs2PdSe2", "space_group": "Immm", "property": "refractive index and optical absorption", "method": {"name": "r²SCAN+rVV10 by independent particles, moved to HSE06's gap, without excitons, local fields, phonons or spin–orbit coupling", "program": "dft", "known_error": "In our tests on 54 crystals with direct gaps over 1.2 eV, it missed the refractive index measured below the gap by 3% on average, while Abbe numbers were about a quarter too high, and absorption near the edge was often only half the measured."}, "notes": ["The onsets share the error of HSE06's gap. In our tests on nine compounds of Pd, Pt or Ir without moments, none an oxide, fluoride or chloride, HSE06 missed the measured gap by 0.3 eV on average, either way.", "Coordinates of k are in the reciprocal axes of the conventional cell."], "caution": "The crystal's structure or ground state is in some doubt; see the notes after the results.", "values": {"refractive_index_at_long_wavelengths": 2.4, "electronic_permittivity": 5.75, "refractive_index_at_589_nm": 2.67, "refractive_index_at_589_nm_by_polarisation": {"along a": 3.16, "along b": 2.59, "along c": 2.17}, "birefringence_at_long_wavelengths": 0.635, "birefringence_at_589_nm": 0.995, "abbe_number": null, "onset_of_direct_absorption_at_1_per_μm_eV": 2.57, "onset_above_band_gap_eV": 0.68, "onset_of_direct_absorption_at_10_per_μm_eV": 2.94, "direct_absorption_at_589_nm_per_μm": 0, "efficiency_of_an_ideal_solar_cell_0.5_μm_thick_by_direct_absorption_percent": 8.0}, "structure": {"cell": {"a": 3.837, "b": 7.784, "c": 10.612}, "sites": [["Cs", "4i", 0, 0, 0.3064], ["Pd", "2b", 0, 0.5, 0.5], ["Se", "4g", 0, 0.2071, 0]], "relaxed_in": "r²SCAN+rVV10", "starting_structure": "a calculated one from the Open Quantum Materials Database"}, "ground_state": {"method": "r²SCAN+rVV10", "program": "dft", "energy_above_hull_meV_per_atom": 0, "magnetic_order": "none"}, "notes_on_the_results": {"notes": ["Every transition is moved up by 0.86 eV, which makes the least direct gap 2.39 eV, as in HSE06. The band gap in HSE06 is 1.89 eV, and without phonons nothing is absorbed between the two.", "The transition across r²SCAN+rVV10's least direct gap, at the zone-boundary point k = (0.5, 0.5, 0.5), is forbidden or nearly so: its Kane energy 2|p|²/m is under 0.01 eV. The first transition at that point whose mean Kane energy is 1 eV or more lies 2.09 eV higher.", "The polarisations' onsets lie close together: their spread, from where one reaches 1 per μm to where all do, is 0.07 eV.", "Up to 9 eV, the mean ε₂, smoothed by 0.1 eV, has peaks of 9.7 at 3.2 eV, 5.7 at 5.0 eV and 5.7 at 5.7 eV.", "The mean index rises by 0.3983 from 656 to 486 nm, for an Abbe number of 4.2, which doesn't count, since the crystal absorbs at or near those wavelengths.", "Sunlight (AM1.5G) offers 17.2 mA/cm² above the band gap of 1.89 eV, of which a film 500 nm thick on a mirror, with no reflection at its front, absorbs 5.6 by direct transitions. With only the radiative loss of a perfect absorber with that gap, a film's efficiency would be 8.0%. With so indirect a gap a real film also absorbs with a phonon's help, as silicon does, and could be far more efficient.", "The remaining notes are on the crystal's structure and ground state.", "Learned potentials relaxed some other structures of this formula and put them higher, and DFT didn't calculate them, so one may still be lower.", "At its size, the gap in r²SCAN+rVV10 is typically 20 to 40% too narrow, by our tests, and can be under half the real one."]}, "run_times": {"this_property": ["HSE06 single point with band energies (5 atoms, 128 k-points, bands at 2 k-points): 21 s on 16 vCPUs (Intel Xeon).", "r²SCAN+rVV10 single point with independent-particle optics (5 atoms, 135 k-points, 68 bands, k·p interpolation between the k-points): 41 s on 4 vCPUs (Intel Xeon).", "r²SCAN+rVV10 single point with independent-particle optics (5 atoms, 135 k-points, 1 k-point for the optics, 16 empty bands): 17 s on 4 vCPUs (Intel Xeon).", "Together these used 9.5 vCPU-minutes."]}}